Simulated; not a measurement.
{"formula": "DySBr", "space_group": "Pmmn", "property": "electric field gradients and quadrupole couplings", "method": {"name": "r²SCAN+rVV10", "program": "our DFT code", "known_error": "In our tests on 74 crystals, 83 quadrupole couplings of various elements lay typically 10% from the measured ones, and within 25% four times in five, though small ones can be far off."}, "notes": ["The gradients are for atoms at rest. Vzz is the tensor's principal value of largest size. A coupling is the size of eQVzz/h, for the isotope's tabulated quadrupole moment Q (Stone, IAEA, INDC(NDS)-0833, 2021).", "Any hyperfine field from the 4f moments of Dy is left out.", "The remaining notes are on the crystal's structure and ground state.", "Dy is calculated as trivalent, with its 4f electrons held in the core, so their moment and levels are left out. Its PAW file is pslibrary's, regenerated with an added f projector that was set by agreement with VASP.", "The gap in r²SCAN+rVV10 is usually too narrow, but the 4f levels that are left out, above all Pr's and Tb's, can really lie inside a wide gap, and make the real one narrower still."], "caution": "Some of these results are doubtful; see the notes after them.", "structure": {"origin_choice": 2, "cell": {"a": 4.049, "b": 5.351, "c": 7.995}, "sites": [["Dy", "2a", 0.25, 0.25, 0.1414], ["S", "2b", 0.25, 0.75, 0.0886], ["Br", "2b", 0.25, 0.75, 0.6163]], "relaxed_in": "r²SCAN+rVV10", "starting_structure": "a calculated one from the Materials Project"}, "values": {"sites": {"Dy": {"Vzz_1e21_V_per_m2": null}, "S": {"Vzz_1e21_V_per_m2": 0.74, "asymmetry": 0.84, "isotope": "33S", "quadrupole_coupling_size_MHz": 1.25, "highest_NQR_line_MHz": 0.693}, "Br": {"Vzz_1e21_V_per_m2": -7.99, "asymmetry": 0.35, "Vzz_axis": "along b", "isotope": "79Br", "quadrupole_coupling_size_MHz": 59.7, "highest_NQR_line_MHz": 30.4}}}, "ground_state": {"method": "r²SCAN+rVV10", "program": "our DFT code", "energy_above_hull_meV_per_atom": 0, "magnetic_order_without_4f_moments": "none"}, "notes_on_the_results": {"notes": ["In 10²¹ V/m², Vzz comes out as −2.71 (asymmetry 0.83) at Dy. That isn't given as a value, since the 4f electrons are frozen as a round shell, which leaves out their own gradient.", "By Löwdin's projections, Br's p orbital along the axis of Vzz holds 1.85 electrons, and the two across it 1.77 each on average. These counts move charge from anions to cations, so they compare only between sites with like neighbours, and to about 0.03 electron. In our tests an imbalance of under 0.2 electron followed the gradient poorly.", "Where the asymmetry is near 1, Vzz's sign and axis say little."]}, "run_times": {"this_property": ["Our DFT code, r²SCAN+rVV10 single point with electric field gradients (6 atoms, 240 k-points): 12 s on 4 vCPUs (AMD EPYC).", "Our DFT code, r²SCAN+rVV10 single point (6 atoms, 240 k-points): 11 s on 4 vCPUs (AMD EPYC).", "Together these used 92 vCPU-seconds."]}}